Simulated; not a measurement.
{"material": "amorphous Y₀.₇Hf₀.₃O₁.₆₅ on GaN", "family": "amorphous insulators on GaN and silicon carbide", "design": {"channel": "GaN", "host": "Y", "guest": "Hf", "share": 0.3, "nitrogen": 0}, "what": "one periodic stack of amorphous Y₀.₇Hf₀.₃O₁.₆₅ and GaN(0001), with two interfaces", "formula": "Ga120Hf12Y28H18N120O75", "method": "Quenched from the melt with the learned potential PET-MAD, and partly relaxed in r²SCAN with the channel's inner planes held. The barriers use this stack's line-up, HSE06 edges for the channel, and dielectric-dependent PBE0 edges for the vibrating glass. The channel is two mirrored halves, whose backs are capped with hydrogen and face each other across a gap.", "check_against_measurements": {"summary": "Barriers for holes were compared with 18 photoemission values from three groups, mostly of simple oxides on GaN. A change of insulator within one group's values was 0.63 eV off, against 1.03 eV for predicting no change, but among the metal oxides alone it was hardly better than predicting no change. Barriers for electrons failed the same check (1.6 eV off, no better than no change), and oxynitrides, the interface's own dipole and the other properties are unchecked.", "properties": {"barrier for holes": {"bar": "missed, with an error in a change of 0.63 eV, where 0.5 was allowed and predicting no change gives 1.03", "least_change_taken_as_resolved": "0.65 eV"}}, "failed": {"barrier for electrons": "an error in a change of 1.63 eV, against a bar of 0.50 and 1.60 for predicting no change"}}, "known_limit": "Against 12 measured cases on GaN and SiC, ten of this method's conduction edges were within about 0.8 eV, as often high as low. MgO's was about 3 eV too low, and that of an oxide of Al and Ti 1.5 eV too high. So a change in the barrier for electrons between insulators was no better than predicting none.", "caveats": ["By our own rule, a cell is partly crystallised if its cations' strongest Bragg peak is over half a perfect crystal's. Glassy ones have 0.15 to 0.4 of it, and some lie between.", "The hybrid's gaps of these glasses can miss those of real films by about 2 eV either way. Silica's is 9.9 eV against a measured 8.9 (Afanas'ev and Stesmans, 2000), and MgO's barriers on GaN are 2.3 eV for holes and 0.1 for electrons, against a measured 1.2 and 2.8 (Supardan and colleagues, 2019)."], "quench_ps": 13.8, "partly_crystallised": false, "strongest_bragg_peak_of_the_cations": 0.307, "barriers_ev": {"electrons": 1.662, "holes": 1.077}, "r2scan_gap_at_one_k_point_ev": 2.092, "largest_force_left_ev_angstrom": 0.053, "structure_from_learned_potential": {"lattice_angstrom": [[9.567, 5.524, 0.0], [-9.567, 5.524, 0.0], [0.0, 0.0, 45.405]], "sites_fractional": [["Ga", 0.0038, 0.5038, 0.6186], ["Ga", 0.1665, 0.8339, 0.6169], ["Ga", 1.0, 0.0038, 0.616], ["Ga", 0.1714, 0.3377, 0.6196], ["Ga", 0.334, 0.6712, 0.6205], ["Ga", 0.3393, 0.1701, 0.6186], ["Ga", 0.5004, 0.5013, 0.6194], ["Ga", 0.6695, 0.8344, 0.619], ["Ga", 0.5039, 0.0004, 0.6182], ["Ga", 0.6716, 0.3359, 0.6138], ["Ga", 0.8321, 0.6673, 0.6178], ["Ga", 0.8383, 0.169, 0.6195], ["N", 0.1686, 0.6687, 0.6036], ["N", 0.3373, 0.0023, 0.6044], ["N", 0.1723, 0.1711, 0.6047], ["N", 0.3346, 0.5041, 0.6052], ["N", 0.5019, 0.834, 0.6048], ["N", 0.5026, 0.3369, 0.6033], ["N", 0.6661, 0.667, 0.6042], ["N", 0.8324, 0.0016, 0.6034], ["N", 0.6704, 0.1648, 0.6036], ["N", 0.8387, 0.5051, 0.6031], ["N", 0.999, 0.835, 0.6036], ["N", 0.0035, 0.3352, 0.6049], ["Ga", 0.1673, 0.6665, 0.561], ["Ga", 0.3342, 0.0006, 0.561], ["Ga", 0.168, 0.168, 0.5611], ["Ga", 0.3334, 0.5009, 0.5617], ["Ga", 0.4999, 0.8328, 0.5615], ["Ga", 0.4997, 0.3342, 0.5606], ["Ga", 0.6663, 0.6666, 0.5612], ["Ga", 0.8324, 0.0001, 0.5608], ["Ga", 0.6674, 0.1652, 0.5606], ["Ga", 0.8352, 0.5017, 0.5604], ["Ga", 0.9996, 0.8331, 0.5606], ["Ga", 0.0004, 0.3334, 0.5615], ["N", 0.0, 0.5, 0.5466], ["N", 0.1667, 0.8333, 0.5466], ["N", 0.0, 0.0, 0.5466], ["N", 0.1667, 0.3333, 0.5466], ["N", 0.3333, 0.6667, 0.5466], ["N", 0.3333, 0.1667, 0.5466], ["N", 0.5, 0.5, 0.5466], ["N", 0.6667, 0.8333, 0.5466], ["N", 0.5, 0.0, 0.5466], ["N", 0.6667, 0.3333, 0.5466], ["N", 0.8333, 0.6667, 0.5466], ["N", 0.8333, 0.1667, 0.5466], ["Ga", 0.0, 0.5, 0.5035], ["Ga", 0.1667, 0.8333, 0.5035], ["Ga", 0.0, 0.0, 0.5035], ["Ga", 0.1667, 0.3333, 0.5035], ["Ga", 0.3333, 0.6667, 0.5035], ["Ga", 0.3333, 0.1667, 0.5035], ["Ga", 0.5, 0.5, 0.5035], ["Ga", 0.6667, 0.8333, 0.5035], ["Ga", 0.5, 0.0, 0.5035], ["Ga", 0.6667, 0.3333, 0.5035], ["Ga", 0.8333, 0.6667, 0.5035], ["Ga", 0.8333, 0.1667, 0.5035], ["N", 0.1667, 0.6667, 0.4894], ["N", 0.3333, 1.0, 0.4894], ["N", 0.1667, 0.1667, 0.4894], ["N", 0.3333, 0.5, 0.4894], ["N", 0.5, 0.8333, 0.4894], ["N", 0.5, 0.3333, 0.4894], ["N", 0.6667, 0.6667, 0.4894], ["N", 0.8333, 1.0, 0.4894], ["N", 0.6667, 0.1667, 0.4894], ["N", 0.8333, 0.5, 0.4894], ["N", 0.0, 0.8333, 0.4894], ["N", 1.0, 0.3333, 0.4894], ["Ga", 0.1667, 0.6667, 0.4463], ["Ga", 0.3333, 1.0, 0.4463], ["Ga", 0.1667, 0.1667, 0.4463], ["Ga", 0.3333, 0.5, 0.4463], ["Ga", 0.5, 0.8333, 0.4463], ["Ga", 0.5, 0.3333, 0.4463], ["Ga", 0.6667, 0.6667, 0.4463], ["Ga", 0.8333, 1.0, 0.4463], ["Ga", 0.6667, 0.1667, 0.4463], ["Ga", 0.8333, 0.5, 0.4463], ["Ga", 0.0, 0.8333, 0.4463], ["Ga", 1.0, 0.3333, 0.4463], ["N", 0.0, 0.5, 0.4322], ["N", 0.1667, 0.8333, 0.4322], ["N", 0.0, 0.0, 0.4322], ["N", 0.1667, 0.3333, 0.4322], ["N", 0.3333, 0.6667, 0.4322], ["N", 0.3333, 0.1667, 0.4322], ["N", 0.5, 0.5, 0.4322], ["N", 0.6667, 0.8333, 0.4322], ["N", 0.5, 0.0, 0.4322], ["N", 0.6667, 0.3333, 0.4322], ["N", 0.8333, 0.6667, 0.4322], ["N", 0.8333, 0.1667, 0.4322], ["Ga", 0.0, 0.5, 0.3891], ["Ga", 0.1667, 0.8333, 0.3891], ["Ga", 0.0, 0.0, 0.3891], ["Ga", 0.1667, 0.3333, 0.3891], ["Ga", 0.3333, 0.6667, 0.3891], ["Ga", 0.3333, 0.1667, 0.3891], ["Ga", 0.5, 0.5, 0.3891], ["Ga", 0.6667, 0.8333, 0.3891], ["Ga", 0.5, 0.0, 0.3891], ["Ga", 0.6667, 0.3333, 0.3891], ["Ga", 0.8333, 0.6667, 0.3891], ["Ga", 0.8333, 0.1667, 0.3891], ["N", 0.1667, 0.6667, 0.375], ["N", 0.3333, 1.0, 0.375], ["N", 0.1667, 0.1667, 0.375], ["N", 0.3333, 0.5, 0.375], ["N", 0.5, 0.8333, 0.375], ["N", 0.5, 0.3333, 0.375], ["N", 0.6667, 0.6667, 0.375], ["N", 0.8333, 1.0, 0.375], ["N", 0.6667, 0.1667, 0.375], ["N", 0.8333, 0.5, 0.375], ["N", 0.0, 0.8333, 0.375], ["N", 1.0, 0.3333, 0.375], ["H", 0.3333, 1.0, 0.3526], ["H", 0.1667, 0.1667, 0.3526], ["H", 0.3333, 0.5, 0.3526], ["H", 0.5, 0.8333, 0.3526], ["H", 0.6667, 0.6667, 0.3526], ["H", 0.6667, 0.1667, 0.3526], ["H", 0.8333, 0.5, 0.3526], ["H", 0.0, 0.8333, 0.3526], ["H", 1.0, 0.3333, 0.3526], ["Ga", 0.9937, 0.4925, 0.9988], ["Ga", 0.1615, 0.8306, 0.9984], ["Ga", 0.9976, 0.9997, 0.0], ["Ga", 0.1701, 0.3382, 0.9982], ["Ga", 0.3321, 0.6657, 0.0003], ["Ga", 0.3271, 0.1652, 0.9974], ["Ga", 0.4974, 0.4971, 0.0011], ["Ga", 0.6653, 0.8316, 0.0092], ["Ga", 0.4942, 0.0076, 0.0002], ["Ga", 0.6635, 0.3345, 0.0011], ["Ga", 0.8297, 0.6613, 0.9995], ["Ga", 0.822, 0.1565, 0.9996], ["N", 0.1631, 0.6638, 0.0129], ["N", 0.3244, 0.9979, 0.014], ["N", 0.1638, 0.1683, 0.0133], ["N", 0.3334, 0.5017, 0.0148], ["N", 0.4987, 0.8374, 0.0134], ["N", 0.4932, 0.3289, 0.0141], ["N", 0.6648, 0.664, 0.0152], ["N", 0.8316, 0.9983, 0.0156], ["N", 0.6621, 0.1672, 0.015], ["N", 0.833, 0.4995, 0.0148], ["N", 0.9957, 0.8304, 0.0132], ["N", 0.9954, 0.3253, 0.0126], ["Ga", 0.1654, 0.6663, 0.0564], ["Ga", 0.3314, 0.0001, 0.0568], ["Ga", 0.1674, 0.1677, 0.0564], ["Ga", 0.3328, 0.4995, 0.0574], ["Ga", 0.4977, 0.8341, 0.058], ["Ga", 0.4985, 0.3315, 0.057], ["Ga", 0.6669, 0.6642, 0.0585], ["Ga", 0.8358, 0.0024, 0.0585], ["Ga", 0.6664, 0.167, 0.0574], ["Ga", 0.8339, 0.4999, 0.0572], ["Ga", 0.9999, 0.8329, 0.0565], ["Ga", 0.0001, 0.3325, 0.0562], ["N", 0.0, 0.5, 0.0713], ["N", 0.1667, 0.8333, 0.0713], ["N", 0.0, 0.0, 0.0713], ["N", 0.1667, 0.3333, 0.0713], ["N", 0.3333, 0.6667, 0.0713], ["N", 0.3333, 0.1667, 0.0713], ["N", 0.5, 0.5, 0.0713], ["N", 0.6667, 0.8333, 0.0713], ["N", 0.5, 0.0, 0.0713], ["N", 0.6667, 0.3333, 0.0713], ["N", 0.8333, 0.6667, 0.0713], ["N", 0.8333, 0.1667, 0.0713], ["Ga", 0.0, 0.5, 0.1144], ["Ga", 0.1667, 0.8333, 0.1144], ["Ga", 0.0, 0.0, 0.1144], ["Ga", 0.1667, 0.3333, 0.1144], ["Ga", 0.3333, 0.6667, 0.1144], ["Ga", 0.3333, 0.1667, 0.1144], ["Ga", 0.5, 0.5, 0.1144], ["Ga", 0.6667, 0.8333, 0.1144], ["Ga", 0.5, 0.0, 0.1144], ["Ga", 0.6667, 0.3333, 0.1144], ["Ga", 0.8333, 0.6667, 0.1144], ["Ga", 0.8333, 0.1667, 0.1144], ["N", 0.1667, 0.6667, 0.1285], ["N", 0.3333, 1.0, 0.1285], ["N", 0.1667, 0.1667, 0.1285], ["N", 0.3333, 0.5, 0.1285], ["N", 0.5, 0.8333, 0.1285], ["N", 0.5, 0.3333, 0.1285], ["N", 0.6667, 0.6667, 0.1285], ["N", 0.8333, 1.0, 0.1285], ["N", 0.6667, 0.1667, 0.1285], ["N", 0.8333, 0.5, 0.1285], ["N", 0.0, 0.8333, 0.1285], ["N", 1.0, 0.3333, 0.1285], ["Ga", 0.1667, 0.6667, 0.1716], ["Ga", 0.3333, 1.0, 0.1716], ["Ga", 0.1667, 0.1667, 0.1716], ["Ga", 0.3333, 0.5, 0.1716], ["Ga", 0.5, 0.8333, 0.1716], ["Ga", 0.5, 0.3333, 0.1716], ["Ga", 0.6667, 0.6667, 0.1716], ["Ga", 0.8333, 1.0, 0.1716], ["Ga", 0.6667, 0.1667, 0.1716], ["Ga", 0.8333, 0.5, 0.1716], ["Ga", 0.0, 0.8333, 0.1716], ["Ga", 1.0, 0.3333, 0.1716], ["N", 0.0, 0.5, 0.1857], ["N", 0.1667, 0.8333, 0.1857], ["N", 0.0, 0.0, 0.1857], ["N", 0.1667, 0.3333, 0.1857], ["N", 0.3333, 0.6667, 0.1857], ["N", 0.3333, 0.1667, 0.1857], ["N", 0.5, 0.5, 0.1857], ["N", 0.6667, 0.8333, 0.1857], ["N", 0.5, 0.0, 0.1857], ["N", 0.6667, 0.3333, 0.1857], ["N", 0.8333, 0.6667, 0.1857], ["N", 0.8333, 0.1667, 0.1857], ["Ga", 0.0, 0.5, 0.2288], ["Ga", 0.1667, 0.8333, 0.2288], ["Ga", 0.0, 0.0, 0.2288], ["Ga", 0.1667, 0.3333, 0.2288], ["Ga", 0.3333, 0.6667, 0.2288], ["Ga", 0.3333, 0.1667, 0.2288], ["Ga", 0.5, 0.5, 0.2288], ["Ga", 0.6667, 0.8333, 0.2288], ["Ga", 0.5, 0.0, 0.2288], ["Ga", 0.6667, 0.3333, 0.2288], ["Ga", 0.8333, 0.6667, 0.2288], ["Ga", 0.8333, 0.1667, 0.2288], ["N", 0.1667, 0.6667, 0.2429], ["N", 0.3333, 1.0, 0.2429], ["N", 0.1667, 0.1667, 0.2429], ["N", 0.3333, 0.5, 0.2429], ["N", 0.5, 0.8333, 0.2429], ["N", 0.5, 0.3333, 0.2429], ["N", 0.6667, 0.6667, 0.2429], ["N", 0.8333, 1.0, 0.2429], ["N", 0.6667, 0.1667, 0.2429], ["N", 0.8333, 0.5, 0.2429], ["N", 0.0, 0.8333, 0.2429], ["N", 1.0, 0.3333, 0.2429], ["H", 0.3333, 1.0, 0.2654], ["H", 0.1667, 0.1667, 0.2654], ["H", 0.3333, 0.5, 0.2654], ["H", 0.5, 0.8333, 0.2654], ["H", 0.6667, 0.6667, 0.2654], ["H", 0.6667, 0.1667, 0.2654], ["H", 0.8333, 0.5, 0.2654], ["H", 0.0, 0.8333, 0.2654], ["H", 1.0, 0.3333, 0.2654], ["Hf", 0.0197, 0.1668, 0.6849], ["Y", 0.8223, 0.8732, 0.7516], ["Y", 0.1483, 0.5668, 0.8048], ["O", 0.633, 0.8225, 0.7198], ["Hf", 0.6573, 0.4868, 0.932], ["O", 0.6739, 0.8343, 0.6597], ["Y", 0.3385, 0.4141, 0.8639], ["Y", 0.5695, 0.2385, 0.8693], ["Hf", 0.2429, 0.3748, 0.7553], ["O", 0.3969, 0.2594, 0.8478], ["O", 0.3007, 0.1445, 0.957], ["O", 0.9845, 0.5243, 0.8386], ["O", 0.8581, 0.1608, 0.6606], ["O", 0.1118, 0.3335, 0.7187], ["O", 0.1467, 0.7637, 0.7875], ["O", 0.7198, 0.4376, 0.8466], ["Y", 0.1682, 0.5253, 0.6901], ["O", 0.9499, 0.2452, 0.9055], ["O", 0.0011, 0.5707, 0.8974], ["O", 0.7608, 0.1049, 0.9613], ["O", 0.0285, 0.0636, 0.8439], ["O", 0.4929, 0.4991, 0.6599], ["O", 0.1432, 0.0962, 0.7034], ["O", 0.6927, 0.1992, 0.711], ["Y", 0.5612, 0.2254, 0.7478], ["O", 0.3099, 0.5487, 0.7784], ["Y", 0.6463, 0.5998, 0.8054], ["O", 0.6422, 0.8944, 0.8512], ["Y", 0.6619, 0.9785, 0.8043], ["O", 0.5728, 0.3594, 0.79], ["O", 0.7862, 0.638, 0.9005], ["O", 0.8483, 0.7088, 0.7804], ["O", 0.237, 0.0173, 0.8235], ["Y", 0.3598, 0.3381, 0.6925], ["Y", 0.9889, 0.6747, 0.7507], ["O", 0.0566, 0.8265, 0.8601], ["Y", 0.1141, 0.1775, 0.9314], ["O", 0.9624, 0.4967, 0.7186], ["Y", 0.6891, 0.0008, 0.6893], ["O", 0.8049, 0.7179, 0.8398], ["O", 0.1516, 0.8219, 0.9566], ["Hf", 0.3892, 0.541, 0.9326], ["O", 0.3775, 0.1896, 0.6592], ["Hf", 0.375, 0.216, 0.8046], ["O", 0.3218, 0.688, 0.6604], ["O", 0.3494, 0.6686, 0.9598], ["O", 0.5104, 0.5805, 0.842], ["Hf", 0.5413, 0.1944, 0.68], ["O", 0.6721, 0.3518, 0.9613], ["O", 0.1988, 0.2169, 0.888], ["Hf", 0.1897, 0.0469, 0.8684], ["Hf", 0.0265, 0.2022, 0.8133], ["Hf", 0.3313, 0.9084, 0.804], ["O", 0.13, 0.9783, 0.9119], ["Y", 0.8097, 0.2899, 0.9344], ["O", 0.6886, 0.3539, 0.9066], ["Y", 0.579, 0.9236, 0.9354], ["O", 0.8787, 0.0209, 0.7935], ["O", 0.8245, 0.6642, 0.6593], ["O", 0.9756, 0.9997, 0.9603], ["O", 0.3446, 0.8392, 0.9136], ["O", 0.6398, 0.0662, 0.898], ["Hf", 0.2202, 0.0392, 0.738], ["O", 0.9419, 0.4832, 0.7774], ["Y", 0.0033, 0.8554, 0.6823], ["Y", 0.8263, 0.4891, 0.6837], ["O", 0.4064, 0.0678, 0.7141], ["Y", 0.7921, 0.359, 0.8099], ["O", 0.8174, 0.9095, 0.904], ["Y", 0.9936, 0.8762, 0.8128], ["O", 0.0502, 0.3157, 0.7763], ["O", 0.4675, 0.8923, 0.7784], ["O", 0.3338, 0.2594, 0.7431], ["Y", 0.6357, 0.6645, 0.6892], ["O", 0.0583, 0.9602, 0.7644], ["O", 0.8651, 0.2144, 0.8351], ["O", 0.5176, 0.5097, 0.9608], ["O", 0.3074, 0.7623, 0.8338], ["O", 0.4925, 0.4705, 0.9045], ["O", 0.215, 0.3667, 0.9579], ["O", 0.3681, 0.0763, 0.7737], ["O", 0.1368, 0.8477, 0.718], ["Y", 0.4475, 0.8924, 0.869], ["O", 0.8376, 0.7214, 0.717], ["Y", 0.8256, 0.0637, 0.8752], ["O", 0.1765, 0.3376, 0.6621], ["Y", 0.9267, 0.8268, 0.9294], ["O", 0.1579, 0.8406, 0.6571], ["O", 0.6347, 0.7719, 0.7815], ["Y", 0.159, 0.6436, 0.932], ["O", 0.8065, 0.6485, 0.9592], ["O", 0.6928, 0.3264, 0.6537], ["O", 0.4647, 0.0071, 0.9602], ["O", 0.515, 0.0098, 0.6613], ["O", 0.989, 0.4724, 0.9587], ["Hf", 0.9003, 0.6205, 0.8643], ["Y", 0.0431, 0.42, 0.874], ["O", 0.2806, 0.7029, 0.7203], ["Y", 0.4484, 0.7206, 0.7492], ["O", 0.582, 0.3678, 0.7057], ["Y", 0.6549, 0.714, 0.8759], ["O", 0.5268, 0.7275, 0.9133], ["O", 0.3713, 0.0636, 0.8882], ["O", 0.2334, 0.2653, 0.7964], ["O", 0.5149, 0.0604, 0.8324], ["O", 0.0034, 0.5061, 0.6591], ["O", 0.1558, 0.3965, 0.8373], ["O", 0.3974, 0.5158, 0.7223], ["Hf", 0.3082, 0.9932, 0.9319], ["O", 0.9937, 0.014, 0.6564], ["Y", 0.8981, 0.2936, 0.742], ["Y", 0.3114, 0.857, 0.6882], ["O", 0.7168, 0.1932, 0.7748], ["O", 0.2409, 0.5091, 0.9014], ["O", 0.8773, 0.0783, 0.7184]]}, "structure_after_r2scan": {"lattice_angstrom": [[9.567, 5.524, 0.0], [-9.567, 5.524, 0.0], [0.0, 0.0, 45.405]], "sites_fractional": [["Ga", 0.0046, 0.5032, 0.6185], ["Ga", 0.168, 0.8336, 0.6166], ["Ga", 0.0007, 0.0028, 0.6159], ["Ga", 0.1721, 0.3365, 0.6195], ["Ga", 0.3343, 0.67, 0.6201], ["Ga", 0.3408, 0.1695, 0.6185], ["Ga", 0.5015, 0.5009, 0.6191], ["Ga", 0.6702, 0.834, 0.6188], ["Ga", 0.5051, 0.9998, 0.6181], ["Ga", 0.6725, 0.3351, 0.6139], ["Ga", 0.8331, 0.6666, 0.6177], ["Ga", 0.8396, 0.1685, 0.6195], ["N", 0.1692, 0.6682, 0.6034], ["N", 0.3388, 0.0021, 0.6043], ["N", 0.1733, 0.1703, 0.6047], ["N", 0.3354, 0.5031, 0.605], ["N", 0.5026, 0.8334, 0.6046], ["N", 0.5039, 0.3365, 0.6033], ["N", 0.6671, 0.6668, 0.604], ["N", 0.8335, 0.0014, 0.6033], ["N", 0.6717, 0.1645, 0.6036], ["N", 0.8393, 0.5043, 0.603], ["N", 0.0002, 0.8345, 0.6036], ["N", 0.0046, 0.3347, 0.6049], ["Ga", 0.1672, 0.6665, 0.5609], ["Ga", 0.3344, 0.0006, 0.561], ["Ga", 0.1682, 0.168, 0.5612], ["Ga", 0.3335, 0.5008, 0.5617], ["Ga", 0.5, 0.8328, 0.5614], ["Ga", 0.4999, 0.3342, 0.5607], ["Ga", 0.6664, 0.6666, 0.5612], ["Ga", 0.8325, 0.0001, 0.5608], ["Ga", 0.6675, 0.1652, 0.5607], ["Ga", 0.8352, 0.5016, 0.5604], ["Ga", 0.9997, 0.8331, 0.5607], ["Ga", 0.0006, 0.3334, 0.5615], ["N", 0.0, 0.5, 0.5466], ["N", 0.1667, 0.8333, 0.5466], ["N", 0.0, 0.0, 0.5466], ["N", 0.1667, 0.3333, 0.5466], ["N", 0.3333, 0.6667, 0.5466], ["N", 0.3333, 0.1667, 0.5466], ["N", 0.5, 0.5, 0.5466], ["N", 0.6667, 0.8333, 0.5466], ["N", 0.5, 0.0, 0.5466], ["N", 0.6667, 0.3333, 0.5466], ["N", 0.8333, 0.6667, 0.5466], ["N", 0.8333, 0.1667, 0.5466], ["Ga", 0.0, 0.5, 0.5035], ["Ga", 0.1667, 0.8333, 0.5035], ["Ga", 0.0, 0.0, 0.5035], ["Ga", 0.1667, 0.3333, 0.5035], ["Ga", 0.3333, 0.6667, 0.5035], ["Ga", 0.3333, 0.1667, 0.5035], ["Ga", 0.5, 0.5, 0.5035], ["Ga", 0.6667, 0.8333, 0.5035], ["Ga", 0.5, 0.0, 0.5035], ["Ga", 0.6667, 0.3333, 0.5035], ["Ga", 0.8333, 0.6667, 0.5035], ["Ga", 0.8333, 0.1667, 0.5035], ["N", 0.1667, 0.6667, 0.4894], ["N", 0.3333, 1.0, 0.4894], ["N", 0.1667, 0.1667, 0.4894], ["N", 0.3333, 0.5, 0.4894], ["N", 0.5, 0.8333, 0.4894], ["N", 0.5, 0.3333, 0.4894], ["N", 0.6667, 0.6667, 0.4894], ["N", 0.8333, 1.0, 0.4894], ["N", 0.6667, 0.1667, 0.4894], ["N", 0.8333, 0.5, 0.4894], ["N", 0.0, 0.8333, 0.4894], ["N", 1.0, 0.3333, 0.4894], ["Ga", 0.1667, 0.6667, 0.4463], ["Ga", 0.3333, 1.0, 0.4463], ["Ga", 0.1667, 0.1667, 0.4463], ["Ga", 0.3333, 0.5, 0.4463], ["Ga", 0.5, 0.8333, 0.4463], ["Ga", 0.5, 0.3333, 0.4463], ["Ga", 0.6667, 0.6667, 0.4463], ["Ga", 0.8333, 1.0, 0.4463], ["Ga", 0.6667, 0.1667, 0.4463], ["Ga", 0.8333, 0.5, 0.4463], ["Ga", 0.0, 0.8333, 0.4463], ["Ga", 1.0, 0.3333, 0.4463], ["N", 0.0, 0.5, 0.4322], ["N", 0.1667, 0.8333, 0.4322], ["N", 0.0, 0.0, 0.4322], ["N", 0.1667, 0.3333, 0.4322], ["N", 0.3333, 0.6667, 0.4322], ["N", 0.3333, 0.1667, 0.4322], ["N", 0.5, 0.5, 0.4322], ["N", 0.6667, 0.8333, 0.4322], ["N", 0.5, 0.0, 0.4322], ["N", 0.6667, 0.3333, 0.4322], ["N", 0.8333, 0.6667, 0.4322], ["N", 0.8333, 0.1667, 0.4322], ["Ga", 0.0, 0.5, 0.3891], ["Ga", 0.1667, 0.8333, 0.3891], ["Ga", 0.0, 0.0, 0.3891], ["Ga", 0.1667, 0.3333, 0.3891], ["Ga", 0.3333, 0.6667, 0.3891], ["Ga", 0.3333, 0.1667, 0.3891], ["Ga", 0.5, 0.5, 0.3891], ["Ga", 0.6667, 0.8333, 0.3891], ["Ga", 0.5, 0.0, 0.3891], ["Ga", 0.6667, 0.3333, 0.3891], ["Ga", 0.8333, 0.6667, 0.3891], ["Ga", 0.8333, 0.1667, 0.3891], ["N", 0.1667, 0.6667, 0.375], ["N", 0.3333, 1.0, 0.375], ["N", 0.1667, 0.1667, 0.375], ["N", 0.3333, 0.5, 0.375], ["N", 0.5, 0.8333, 0.375], ["N", 0.5, 0.3333, 0.375], ["N", 0.6667, 0.6667, 0.375], ["N", 0.8333, 1.0, 0.375], ["N", 0.6667, 0.1667, 0.375], ["N", 0.8333, 0.5, 0.375], ["N", 0.0, 0.8333, 0.375], ["N", 1.0, 0.3333, 0.375], ["H", 0.3333, 1.0, 0.3526], ["H", 0.1667, 0.1667, 0.3526], ["H", 0.3333, 0.5, 0.3526], ["H", 0.5, 0.8333, 0.3526], ["H", 0.6667, 0.6667, 0.3526], ["H", 0.6667, 0.1667, 0.3526], ["H", 0.8333, 0.5, 0.3526], ["H", 0.0, 0.8333, 0.3526], ["H", 1.0, 0.3333, 0.3526], ["Ga", 0.9941, 0.4926, 0.9989], ["Ga", 0.1614, 0.83, 0.9981], ["Ga", 0.9977, 0.9993, 0.9996], ["Ga", 0.1704, 0.3379, 0.9977], ["Ga", 0.3327, 0.6655, 0.9999], ["Ga", 0.3273, 0.1649, 0.9972], ["Ga", 0.4974, 0.4971, 0.0008], ["Ga", 0.666, 0.832, 0.0089], ["Ga", 0.4947, 0.0074, 0.9998], ["Ga", 0.6641, 0.3349, 0.0011], ["Ga", 0.8299, 0.6615, 0.9993], ["Ga", 0.8221, 0.1564, 0.9992], ["N", 0.1639, 0.6638, 0.0128], ["N", 0.3248, 0.9976, 0.0138], ["N", 0.1642, 0.1682, 0.0131], ["N", 0.3335, 0.5014, 0.0146], ["N", 0.499, 0.8373, 0.0133], ["N", 0.4935, 0.3292, 0.014], ["N", 0.6648, 0.664, 0.015], ["N", 0.8323, 0.9987, 0.0155], ["N", 0.6625, 0.167, 0.0148], ["N", 0.8335, 0.5002, 0.0148], ["N", 0.9962, 0.8305, 0.0132], ["N", 0.9958, 0.3252, 0.0125], ["Ga", 0.1655, 0.6664, 0.0563], ["Ga", 0.3313, 0.0001, 0.0565], ["Ga", 0.1673, 0.1678, 0.0561], ["Ga", 0.3327, 0.4994, 0.0571], ["Ga", 0.4976, 0.8342, 0.0577], ["Ga", 0.4984, 0.3315, 0.0568], ["Ga", 0.6669, 0.6641, 0.0583], ["Ga", 0.8359, 0.0026, 0.0583], ["Ga", 0.6663, 0.167, 0.0572], ["Ga", 0.834, 0.5001, 0.0572], ["Ga", 0.9999, 0.8329, 0.0564], ["Ga", 0.0001, 0.3323, 0.056], ["N", 0.0, 0.5, 0.0713], ["N", 0.1667, 0.8333, 0.0713], ["N", 0.0, 0.0, 0.0713], ["N", 0.1667, 0.3333, 0.0713], ["N", 0.3333, 0.6667, 0.0713], ["N", 0.3333, 0.1667, 0.0713], ["N", 0.5, 0.5, 0.0713], ["N", 0.6667, 0.8333, 0.0713], ["N", 0.5, 0.0, 0.0713], ["N", 0.6667, 0.3333, 0.0713], ["N", 0.8333, 0.6667, 0.0713], ["N", 0.8333, 0.1667, 0.0713], ["Ga", 0.0, 0.5, 0.1144], ["Ga", 0.1667, 0.8333, 0.1144], ["Ga", 0.0, 0.0, 0.1144], ["Ga", 0.1667, 0.3333, 0.1144], ["Ga", 0.3333, 0.6667, 0.1144], ["Ga", 0.3333, 0.1667, 0.1144], ["Ga", 0.5, 0.5, 0.1144], ["Ga", 0.6667, 0.8333, 0.1144], ["Ga", 0.5, 0.0, 0.1144], ["Ga", 0.6667, 0.3333, 0.1144], ["Ga", 0.8333, 0.6667, 0.1144], ["Ga", 0.8333, 0.1667, 0.1144], ["N", 0.1667, 0.6667, 0.1285], ["N", 0.3333, 1.0, 0.1285], ["N", 0.1667, 0.1667, 0.1285], ["N", 0.3333, 0.5, 0.1285], ["N", 0.5, 0.8333, 0.1285], ["N", 0.5, 0.3333, 0.1285], ["N", 0.6667, 0.6667, 0.1285], ["N", 0.8333, 1.0, 0.1285], ["N", 0.6667, 0.1667, 0.1285], ["N", 0.8333, 0.5, 0.1285], ["N", 0.0, 0.8333, 0.1285], ["N", 1.0, 0.3333, 0.1285], ["Ga", 0.1667, 0.6667, 0.1716], ["Ga", 0.3333, 1.0, 0.1716], ["Ga", 0.1667, 0.1667, 0.1716], ["Ga", 0.3333, 0.5, 0.1716], ["Ga", 0.5, 0.8333, 0.1716], ["Ga", 0.5, 0.3333, 0.1716], ["Ga", 0.6667, 0.6667, 0.1716], ["Ga", 0.8333, 1.0, 0.1716], ["Ga", 0.6667, 0.1667, 0.1716], ["Ga", 0.8333, 0.5, 0.1716], ["Ga", 0.0, 0.8333, 0.1716], ["Ga", 1.0, 0.3333, 0.1716], ["N", 0.0, 0.5, 0.1857], ["N", 0.1667, 0.8333, 0.1857], ["N", 0.0, 0.0, 0.1857], ["N", 0.1667, 0.3333, 0.1857], ["N", 0.3333, 0.6667, 0.1857], ["N", 0.3333, 0.1667, 0.1857], ["N", 0.5, 0.5, 0.1857], ["N", 0.6667, 0.8333, 0.1857], ["N", 0.5, 0.0, 0.1857], ["N", 0.6667, 0.3333, 0.1857], ["N", 0.8333, 0.6667, 0.1857], ["N", 0.8333, 0.1667, 0.1857], ["Ga", 0.0, 0.5, 0.2288], ["Ga", 0.1667, 0.8333, 0.2288], ["Ga", 0.0, 0.0, 0.2288], ["Ga", 0.1667, 0.3333, 0.2288], ["Ga", 0.3333, 0.6667, 0.2288], ["Ga", 0.3333, 0.1667, 0.2288], ["Ga", 0.5, 0.5, 0.2288], ["Ga", 0.6667, 0.8333, 0.2288], ["Ga", 0.5, 0.0, 0.2288], ["Ga", 0.6667, 0.3333, 0.2288], ["Ga", 0.8333, 0.6667, 0.2288], ["Ga", 0.8333, 0.1667, 0.2288], ["N", 0.1667, 0.6667, 0.2429], ["N", 0.3333, 1.0, 0.2429], ["N", 0.1667, 0.1667, 0.2429], ["N", 0.3333, 0.5, 0.2429], ["N", 0.5, 0.8333, 0.2429], ["N", 0.5, 0.3333, 0.2429], ["N", 0.6667, 0.6667, 0.2429], ["N", 0.8333, 1.0, 0.2429], ["N", 0.6667, 0.1667, 0.2429], ["N", 0.8333, 0.5, 0.2429], ["N", 0.0, 0.8333, 0.2429], ["N", 1.0, 0.3333, 0.2429], ["H", 0.3333, 1.0, 0.2654], ["H", 0.1667, 0.1667, 0.2654], ["H", 0.3333, 0.5, 0.2654], ["H", 0.5, 0.8333, 0.2654], ["H", 0.6667, 0.6667, 0.2654], ["H", 0.6667, 0.1667, 0.2654], ["H", 0.8333, 0.5, 0.2654], ["H", 0.0, 0.8333, 0.2654], ["H", 1.0, 0.3333, 0.2654], ["Hf", 0.0225, 0.1638, 0.6848], ["Y", 0.8258, 0.8712, 0.7515], ["Y", 0.1515, 0.5605, 0.8042], ["O", 0.636, 0.8197, 0.7194], ["Hf", 0.6559, 0.4848, 0.9321], ["O", 0.675, 0.8335, 0.6593], ["Y", 0.3404, 0.409, 0.8639], ["Y", 0.569, 0.2271, 0.8698], ["Hf", 0.2471, 0.3715, 0.755], ["O", 0.3941, 0.2497, 0.8485], ["O", 0.3016, 0.1439, 0.9569], ["O", 0.9889, 0.5239, 0.8382], ["O", 0.8615, 0.1597, 0.6605], ["O", 0.1145, 0.3299, 0.7185], ["O", 0.1498, 0.7583, 0.7871], ["O", 0.7224, 0.4265, 0.8477], ["Y", 0.1681, 0.5218, 0.6901], ["O", 0.9477, 0.2415, 0.9052], ["O", 0.9959, 0.558, 0.8978], ["O", 0.7635, 0.1067, 0.9607], ["O", 0.0309, 0.0581, 0.8426], ["O", 0.4961, 0.4986, 0.6596], ["O", 0.1446, 0.0906, 0.7031], ["O", 0.6958, 0.198, 0.7109], ["Y", 0.5626, 0.2237, 0.7479], ["O", 0.3174, 0.5448, 0.7782], ["Y", 0.6462, 0.5966, 0.8045], ["O", 0.6448, 0.8889, 0.8506], ["Y", 0.6636, 0.9748, 0.8038], ["O", 0.5718, 0.3546, 0.7904], ["O", 0.7863, 0.6332, 0.9005], ["O", 0.8485, 0.7035, 0.78], ["O", 0.2378, 0.0087, 0.8236], ["Y", 0.363, 0.337, 0.692], ["Y", 0.9919, 0.6724, 0.7506], ["O", 0.0549, 0.821, 0.8612], ["Y", 0.1097, 0.1751, 0.9309], ["O", 0.9656, 0.4943, 0.7182], ["Y", 0.6924, 0.9996, 0.6895], ["O", 0.8054, 0.7082, 0.8393], ["O", 0.1499, 0.8189, 0.9564], ["Hf", 0.3896, 0.5426, 0.9319], ["O", 0.3811, 0.1883, 0.6589], ["Hf", 0.3759, 0.2091, 0.8053], ["O", 0.3203, 0.684, 0.6599], ["O", 0.3518, 0.6696, 0.9595], ["O", 0.5122, 0.5735, 0.8416], ["Hf", 0.544, 0.1925, 0.6801], ["O", 0.6741, 0.3527, 0.9616], ["O", 0.1928, 0.2126, 0.8873], ["Hf", 0.1893, 0.0425, 0.8683], ["Hf", 0.0298, 0.1987, 0.8129], ["Hf", 0.3341, 0.9026, 0.8037], ["O", 0.1302, 0.9784, 0.912], ["Y", 0.8135, 0.2942, 0.9341], ["O", 0.6819, 0.3476, 0.9072], ["Y", 0.5789, 0.9243, 0.9346], ["O", 0.8809, 0.0222, 0.792], ["O", 0.8269, 0.663, 0.6589], ["O", 0.975, 0.996, 0.9601], ["O", 0.3415, 0.836, 0.9134], ["O", 0.6377, 0.0625, 0.8965], ["Hf", 0.2228, 0.0347, 0.7377], ["O", 0.9428, 0.4788, 0.777], ["Y", 0.0069, 0.8541, 0.6822], ["Y", 0.8278, 0.4876, 0.684], ["O", 0.4089, 0.0646, 0.7141], ["Y", 0.7952, 0.3556, 0.81], ["O", 0.8187, 0.9056, 0.9032], ["Y", 0.9966, 0.8679, 0.8127], ["O", 0.0566, 0.3178, 0.7764], ["O", 0.4706, 0.8904, 0.7775], ["O", 0.3359, 0.2553, 0.7419], ["Y", 0.6396, 0.664, 0.6887], ["O", 0.06, 0.9523, 0.764], ["O", 0.8706, 0.2133, 0.8351], ["O", 0.5162, 0.5102, 0.9606], ["O", 0.3112, 0.7548, 0.8329], ["O", 0.4936, 0.4731, 0.9042], ["O", 0.2128, 0.3654, 0.9574], ["O", 0.3693, 0.0726, 0.7737], ["O", 0.1402, 0.8434, 0.7175], ["Y", 0.4474, 0.8809, 0.8687], ["O", 0.8408, 0.7179, 0.7164], ["Y", 0.8251, 0.0602, 0.8748], ["O", 0.1783, 0.3349, 0.6617], ["Y", 0.9278, 0.824, 0.9288], ["O", 0.1618, 0.841, 0.6567], ["O", 0.6379, 0.7702, 0.781], ["Y", 0.1581, 0.6407, 0.9317], ["O", 0.8053, 0.6486, 0.9591], ["O", 0.6945, 0.325, 0.6536], ["O", 0.4653, 0.0054, 0.9598], ["O", 0.518, 0.0085, 0.6609], ["O", 0.9895, 0.4731, 0.9589], ["Hf", 0.8999, 0.6129, 0.8644], ["Y", 0.0437, 0.4138, 0.8732], ["O", 0.2842, 0.6994, 0.7198], ["Y", 0.4517, 0.7172, 0.7489], ["O", 0.5837, 0.3653, 0.7055], ["Y", 0.6564, 0.7095, 0.8754], ["O", 0.523, 0.7291, 0.9114], ["O", 0.3697, 0.0595, 0.8887], ["O", 0.2353, 0.2578, 0.7958], ["O", 0.5133, 0.0506, 0.8322], ["O", 0.0048, 0.5061, 0.6588], ["O", 0.1601, 0.3933, 0.8369], ["O", 0.399, 0.5129, 0.7219], ["Hf", 0.3068, 0.9911, 0.9318], ["O", 0.9949, 0.0109, 0.6562], ["Y", 0.901, 0.2927, 0.7423], ["Y", 0.3143, 0.854, 0.6879], ["O", 0.7184, 0.1909, 0.7748], ["O", 0.2398, 0.5057, 0.9011], ["O", 0.8801, 0.0747, 0.7181]]}, "definitions": "The barrier for holes is the channel's valence edge less the insulator's, and that for electrons is the insulator's conduction edge less the channel's. By our own rule, the glass's valence edge passes over one filled level for every 20 anions, which in oxides usually puts it 0.2 to 0.7 eV under the highest, and with nitrogen can put it further. Its conduction edge passes over up to as many empty levels that are spread over fewer than ten atoms.", "run_times": ["r²SCAN and HSE06 on the channel's crystal (4 atoms): 11 s on 16 vCPUs (Intel Xeon).", "melt, quench and vibrations of the glass with PET-MAD, 6 runs (98 atoms): 1,055 to 2,148 s each on 4 vCPUs (AMD EPYC, Intel Xeon).", "r²SCAN relaxation of the glass in the DFT code, 6 runs (98 atoms): 150 to 453 s each on 16 vCPUs (AMD EPYC, Intel Xeon).", "levels of the glass in the DFT code, once with HSE06 and twice with dielectric-dependent PBE0, 6 runs (98 atoms): 297 to 705 s each on 16 vCPUs (AMD EPYC, Intel Xeon).", "melt and quench of the insulator on the channel with PET-MAD, 10 runs (283 atoms): 652 to 1,603 s each on 16 vCPUs (AMD EPYC, Intel Xeon).", "r²SCAN relaxation of the stack in the DFT code, 10 runs (373 atoms): 377 to 908 s each on 16 vCPUs (AMD EPYC, Intel Xeon)."]}